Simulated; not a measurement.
{"formula": "Hf4Co3Cu", "space_group": "Pmm2", "property": "relaxed structure and formation energy", "method": {"name": "r²SCAN", "program": "our DFT code", "known_error": "On magnetic metals in our tests, it missed measured formation enthalpies by 0.08 eV per atom and volumes by 2% on average. Its competing phases and elements may have used any of our builds. Put on one zero, their energies agreed within 0.13 meV per atom in nine of ten, but about one magnetic run in fifty ended in another state."}, "notes": ["A learned potential took the relaxation's first steps, and DFT finished it. No distortion of lower symmetry was looked for, except any that an order of spins or orbitals brings, so the crystal may be unstable against one.", "The values with spin–orbit coupling rest on a further run, with no atom moved and the spins started along c. All the others leave it out. In our tests on six compounds, our DFT code and VASP differed by 0.01 eV per atom on average in the coupling's effect on the formation energy.", "The hull is built from a list of measured and predicted phases of these elements, in the same method. Most of those were relaxed by a learned potential and then loosely by DFT, which in a few left the potential's cell as it was.", "In our tests the cohesive energies of 22 transition metals missed by 0.4 eV per atom on average, and a compound carries its elements' errors in proportion.", "The states at the Fermi level are averaged over about 0.1 eV.", "A label such as Hf1 counts that element's sites, in the structure's order.", "The formation energy is relative to hcp Hf, ferromagnetic fcc Co (lower in r²SCAN than its usual form) and fcc Cu.", "Our list of phases has no other structure of this formula, so none was compared.", "r²SCAN puts the magnetic metals Cr, Fe and Co too low in energy beside many of their compounds, so one that has been made can seem unstable, most of all where that element is among its competing phases. In our tests, the formation energies of CoSb, Co₂P, Zr₂Co, HfCo₂, FeGe, FeSi and Cr₃Si lay about 0.1 to 0.2 eV per atom above measured ones, but those of Pt's alloys with Cr or Fe (CrPt₃, FePt, FePt₃ and Fe₃Pt) lay about as far below.", "r²SCAN can give a metal moments that are too large, or that the real one lacks, and can choose the wrong order."], "structure": {"cell": {"a": 3.171, "b": 4.181, "c": 9.679}, "sites": [["Hf", "1a", 0, 0, 0], ["Hf", "1b", 0, 0.5, 0.294], ["Hf", "1c", 0.5, 0, 0.5052], ["Hf", "1d", 0.5, 0.5, 0.7771], ["Co", "1a", 0, 0, 0.7332], ["Co", "1b", 0, 0.5, 0.5581], ["Co", "1c", 0.5, 0, 0.2238], ["Cu", "1d", 0.5, 0.5, 0.0651]], "relaxed_in": "r²SCAN", "before_relaxation": {"source": "a calculated one from the Alexandria database", "space_group": "Pmm2", "cell": {"a": 3.251, "b": 4.141, "c": 9.638}, "sites": [["Hf", "1a", 0, 0, 0], ["Hf", "1b", 0, 0.5, 0.2943], ["Hf", "1c", 0.5, 0, 0.5059], ["Hf", "1d", 0.5, 0.5, 0.7762], ["Co", "1a", 0, 0, 0.7327], ["Co", "1b", 0, 0.5, 0.5597], ["Co", "1c", 0.5, 0, 0.2251], ["Cu", "1d", 0.5, 0.5, 0.0648]]}}, "values": {"formation_energy_eV_per_atom": -0.257, "energy_above_hull_meV_per_atom": 97, "cohesive_energy_eV_per_atom": 5.7, "band_gap_eV": 0.0, "states_at_fermi_level_per_eV_per_atom": 0.68, "unenhanced_sommerfeld_coefficient_mJ_per_K2_per_mol_of_atoms": 1.61, "density_g_per_cm3": 12.35, "volume_Å3_per_atom": 16.04, "magnetic_order": "antiferromagnetic", "kind_of_order_is_decided_in_this_method": true, "net_moment_μB_per_formula_unit": 0.0, "formation_energy_with_spin_orbit_eV_per_atom": -0.267, "band_gap_with_spin_orbit_eV": 0.0, "states_at_fermi_level_with_spin_orbit_per_eV_per_atom": 0.66, "dimensions_of_bonding": 3, "is_polar": true, "nearest_neighbours_Å": {"Hf–Co": 2.56, "Co–Cu": 2.59}, "neighbours": {"Hf1": "3 Co (1 at 2.58 and 2 at 2.68 Å), 4 Cu at 2.70 Å and 6 Hf (2 at 3.17 and 4 at 3.40 Å)", "Hf2": "5 Co (1 at 2.56 and 4 at 2.71 Å), 2 Cu at 2.72 Å and 6 Hf (2 at 3.17 and 4 at 3.33 Å)", "Hf3": "7 Co (4 at 2.67 and 3 at 2.72 Å) and 8 Hf (2 at 3.17, 4 at 3.33 and 2 at 3.36 Å)", "Hf4": "6 Co (2 at 2.65 and 4 at 2.66 Å), 1 Cu at 2.79 Å and 8 Hf (2 at 3.17, 2 at 3.36 and 4 at 3.40 Å)", "Co1 and Co2": "7 Hf at 2.56 to 2.72 Å and 2 Co at 2.69 Å", "Co3": "2 Cu at 2.59 Å, 7 Hf (2 at 2.68, 4 at 2.71 and 1 at 2.72 Å) and 2 Co at 3.17 Å", "Cu": "2 Co at 2.59 Å, 7 Hf (4 at 2.70, 2 at 2.72 and 1 at 2.79 Å) and 2 Cu at 3.17 Å"}, "lowest_mixture_of_other_formulas": [{"formula": "HfCo", "space_group": "Pm-3m", "share_of_atoms": 0.75, "formation_energy_eV_per_atom": -0.412, "structure_is_from": "the Materials Project"}, {"formula": "Hf7Cu10", "space_group": "Cmce", "share_of_atoms": 0.164, "formation_energy_eV_per_atom": -0.19, "structure_is_from": "the Materials Project"}, {"formula": "Hf2Cu", "space_group": "I4/mmm", "share_of_atoms": 0.086, "formation_energy_eV_per_atom": -0.153, "structure_is_from": "the Materials Project"}], "energy_above_that_mixture_meV_per_atom": 97}, "notes_on_the_results": {"notes": ["The relaxed crystal is itself among the listed phases, one from Alexandria."]}, "run_times": {"relaxation_and_ground_state": ["The learned potential PET-OMat, first guess at the structure, which DFT may not use (8 atoms): 7 s on 4 vCPUs (Intel Xeon).", "Our DFT code, r²SCAN single point, 9 runs (8 atoms): from 24 s (336 k-points, light settings) to 53 s (320 k-points, spin-polarised, light settings) on 4 vCPUs (AMD EPYC), summing to 6.6 min.", "Our DFT code, r²SCAN single point, 12 runs (spin-polarised): from 35 s (16 atoms, 180 k-points, light settings) to 85 s (16 atoms, 168 k-points, light settings) on 16 vCPUs (AMD EPYC), summing to 9.4 min.", "Our DFT code, r²SCAN relaxation, 4 runs (spin-polarised, 6 steps): from 33 s (8 atoms, 294 k-points) to 2.5 min (16 atoms, 352 k-points) on 16 vCPUs (AMD EPYC), summing to 5.1 min.", "Our DFT code, r²SCAN single point (16 atoms, 168 k-points, spin-polarised, light settings): 3.1 min on 32 vCPUs (AMD EPYC).", "Our DFT code, r²SCAN single point (16 atoms, 180 k-points, spin-polarised, light settings): 9.7 min on 16 vCPUs (AMD EPYC).", "Our DFT code, r²SCAN single point with band energies (16 atoms, 352 k-points, bands at 198 k-points, spin-polarised): 2.8 min on 16 vCPUs (AMD EPYC).", "Our DFT code, r²SCAN single point with density of states (16 atoms, 70 k-points, 560-point k-mesh for the density of states, spin-polarised): 54 s on 16 vCPUs (AMD EPYC).", "Our DFT code, r²SCAN+SOC single point with density of states (16 atoms, 70 k-points, 560-point k-mesh for the density of states): 2.8 min on 16 vCPUs (AMD EPYC).", "Together these used 10 vCPU-hours."]}}